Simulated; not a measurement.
{"material": "amorphous As₅Se₆₈Te₂₇", "nominal_atomic_percent": {"As": 5.0, "Se": 68.0, "Te": 27.0}, "how_its_cells_were_made": "A learned potential (a NEP) cooled 6 melts of about 100 atoms (starting temperature 1200 K) at 0.7 K/ps, under 0.3 GPa, and another, PET-MAD, annealed them. VASP, in r²SCAN+rVV10 without spin, then relaxed each glass's atoms and volume at 0 K. The melts were cooled under a load, which was chosen to bring six trial glasses near their measured densities. So fast a quench leaves more disorder than a real glass has, and the composition may really crystallise or unmix.", "cell": "Number 6 of 6. One cell's values scatter about the glass's.", "atoms_in_the_cell": {"As": 6, "Se": 69, "Te": 27}, "structure": {"method": "A learned potential's quench, last relaxed in r²SCAN+rVV10 by our DFT code.", "cubic_cell_side_angstrom": 14.818, "positions_angstrom": {"As": [[6.82, 6.85, 1.2], [0.53, 11.98, 0.08], [13.27, 11.94, 7.89], [4.17, 2.03, 9.21], [8.45, 2.98, 12.09], [0.83, 13.96, 9.33]], "Se": [[5.5, 9.24, 13.5], [4.82, 3.58, 0.73], [10.63, 2.18, 11.28], [14.74, 10.02, 8.12], [1.51, 11.11, 4.53], [6.62, 10.16, 11.66], [14.52, 6.8, 2.81], [4.96, 7.51, 7.37], [7.79, 4.7, 10.47], [7.86, 2.84, 2.45], [12.78, 3.98, 4.97], [11.97, 14.38, 2.27], [5.51, 3.71, 13.27], [9.73, 0.5, 5.97], [13.71, 5.6, 6.42], [4.1, 8.93, 2.64], [2.26, 12.08, 9.92], [13.7, 14.67, 13.52], [9.1, 12.23, 3.51], [11.8, 6.85, 6.97], [9.55, 4.43, 13.7], [5.87, 3.05, 6.79], [0.92, 2.49, 10.63], [4.29, 1.12, 4.06], [2.59, 10.81, 0.26], [2.84, 1.25, 11.15], [5.91, 12.4, 1.42], [3.28, 5.26, 10.12], [7.63, 9.82, 6.18], [1.71, 5.7, 8.48], [0.15, 13.47, 7.03], [2.82, 2.41, 0.57], [6.21, 1.16, 10.05], [7.51, 12.32, 14.57], [7.43, 12.92, 8.34], [2.05, 3.8, 7.03], [4.55, 12.81, 9.94], [0.88, 4.15, 12.31], [13.4, 9.68, 12.51], [10.56, 7.51, 10.92], [10.43, 12.93, 1.43], [9.38, 4.15, 6.76], [9.65, 12.05, 8.48], [0.4, 7.77, 14.51], [1.29, 6.14, 1.27], [10.23, 3.0, 2.4], [5.45, 6.11, 13.02], [12.44, 5.93, 2.04], [7.91, 8.5, 14.62], [6.86, 8.0, 3.32], [13.49, 10.57, 2.33], [14.56, 1.0, 3.73], [3.14, 9.05, 9.85], [3.57, 0.06, 7.79], [5.75, 12.41, 12.01], [10.81, 12.67, 12.41], [9.97, 0.22, 10.13], [5.25, 12.05, 4.42], [13.86, 3.47, 13.61], [3.59, 7.73, 4.7], [13.73, 12.64, 10.13], [1.14, 13.55, 1.83], [14.49, 1.61, 0.08], [1.96, 4.48, 4.78], [12.29, 9.52, 4.06], [0.8, 13.47, 12.97], [1.65, 7.75, 12.59], [4.43, 7.38, 0.94], [11.54, 7.59, 0.66]], "Te": [[12.62, 7.24, 12.33], [3.89, 14.77, 0.69], [10.69, 2.33, 0.0], [3.63, 11.28, 6.29], [11.35, 0.63, 7.9], [10.59, 12.9, 5.31], [6.0, 14.4, 5.13], [7.95, 0.09, 14.2], [0.25, 9.27, 5.72], [9.17, 7.0, 3.91], [7.81, 2.32, 8.1], [6.1, 10.72, 8.02], [4.26, 5.36, 4.2], [3.01, 10.01, 12.61], [8.81, 8.09, 7.7], [13.61, 1.76, 5.95], [7.26, 0.38, 2.23], [13.94, 13.0, 3.45], [11.67, 10.87, 14.01], [10.21, 9.07, 2.43], [10.13, 10.88, 10.65], [7.08, 5.95, 6.87], [2.31, 0.78, 5.71], [5.27, 0.43, 13.18], [8.0, 6.73, 12.29], [4.92, 7.3, 9.92], [10.48, 5.52, 8.78]]}}, "density": {"method": "The volume that VASP's r²SCAN+rVV10 gave after the learned potential's quench.", "known_error": "It was about 4% under the measured density in 32 chalcogenide glasses and films.", "g_per_cm3": 4.77}, "thermal_conductivity": {"method": "Calculated by the harmonic theory of Allen and Feldman, in r²SCAN+rVV10 without spin, by our plane-wave PAW DFT code. That relaxed the cell's atoms again at its volume, to 0.003 eV/Å, and found its force constants by perturbation theory, at 300 eV and Γ. They were interpolated to 4×4×4 wavevectors. The long-ranged forces of the Born charges are left out in this cell, where the filled and empty levels at that k-point, which may be a defect's, lie within 0.5 eV, and the levels there are smeared by 0.05 eV. A mode's diffusivity sums its couplings to the others by the heat flux, and we gave that sum's delta function a Gaussian's standard deviation of 0.3 meV, which is four spacings of the lower half of the modes. The modes have Bose–Einstein statistics, and the structure is frozen at every temperature. Anharmonicity, the long free paths of sound waves, any electrons' heat and a film's interfaces are left out.", "known_error": "It usually reads low, and it failed its check on changes. For about 35 chalcogenide glasses and films at room temperature, it gave a median of about 0.75 of the measured value, and 0.6 to 1.15 for eight in ten. Most bulk selenides read about 0.7, as did Ge₂Sb₂Te₅, the best-measured film, while one laboratory's films and two Te-rich glasses mostly read high. It followed the changes among bulk Ge–Ga–Se glasses, but among like tellurides it did worse than assuming none. Other temperatures are unchecked, and many such glasses soften or crystallise below 600 K.", "at_300_k_w_per_m_k": 0.131, "along_x_y_and_z_at_300_k_w_per_m_k": [0.127, 0.121, 0.145], "by_temperature_w_per_m_k": {"100 K": 0.123, "150 K": 0.128, "200 K": 0.13, "250 K": 0.131, "300 K": 0.131, "400 K": 0.132, "500 K": 0.132, "600 K": 0.132}}, "run_times": ["r²SCAN+rVV10 relaxation, perturbation theory and Allen–Feldman sums in our DFT code (102 atoms): 3,097 s on 16 vCPUs (AMD EPYC)."]}